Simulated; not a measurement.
{"formula": "MgNiW2O8", "space_group": "P1", "property": "band gap", "method": {"name": "HSE06, without phonons or spin–orbit coupling, but for the values that name the coupling", "program": "dft", "known_error": "In our tests on 44 magnetic insulators of 3d metals, HSE06 missed the measured gap, mostly an edge of absorption, by 0.7 eV on average, and was usually too wide."}, "notes": ["Whether the gap is direct is judged in the zone of the magnetic cell, which is twice as large as the crystal's primitive cell and folds its bands.", "Excitations within a partly filled d shell can absorb light far below this gap.", "That is with the moments along c, and is only an estimate, since a magnet's band edges may be other states in the two methods.", "The remaining notes are on the crystal's structure and ground state.", "r²SCAN+U can choose the wrong magnetic order, or give one to a crystal that really has none."], "caution": "The crystal's structure or ground state is in some doubt; see the notes after the results.", "values": {"band_gap_eV": 4.67, "gap_type": "indirect", "least_direct_gap_eV": 4.72, "band_gap_with_spin_orbit_eV": 4.61, "sizes_of_the_largest_moments_within_atomic_spheres_μB": {"Ni": 1.72}}, "structure": {"cell": {"a": 4.919, "b": 5.709, "c": 5.769, "alpha": 69.64, "beta": 88.72, "gamma": 64.58}, "sites": [["Mg", "1a", 0, 0, 0], ["Ni", "1a", 0.5245, 0.9607, 0.6961], ["W", "1a", 0.2961, 0.426, 0.0394], ["W", "1a", 0.7614, 0.482, 0.3871], ["O", "1a", 0.1976, 0.2509, 0.3762], ["O", "1a", 0.2597, 0.2039, 0.8978], ["O", "1a", 0.2964, 0.7228, 0.7941], ["O", "1a", 0.3588, 0.6677, 0.2501], ["O", "1a", 0.7044, 0.2381, 0.1619], ["O", "1a", 0.7483, 0.2008, 0.653], ["O", "1a", 0.7751, 0.7057, 0.5234], ["O", "1a", 0.8587, 0.6876, 0.0411]], "relaxed_in": "r²SCAN+U (U = 2.4 eV on Ni and 3 eV on W)", "starting_structure": "a calculated one from the Materials Project"}, "ground_state": {"method": "r²SCAN+U", "program": "dft", "energy_above_hull_meV_per_atom": 52, "band_gap_eV": 3.75, "band_gap_with_spin_orbit_eV": 3.69, "magnetic_order": "antiferromagnetic"}, "notes_on_the_results": {"notes": ["The gap with spin–orbit coupling is HSE06's, less the 0.06 eV that the coupling takes from the gap in r²SCAN+U on this structure.", "The remaining notes are on the crystal's structure and ground state.", "Learned potentials relaxed some other structures of this formula and put them higher, and DFT didn't calculate them, so one may still be lower."]}, "run_times": {"this_property": ["HSE06 single point with band energies (24 atoms, 24 k-points, bands at 7 k-points, spin-polarised): 2.5 min on 16 vCPUs (AMD EPYC)."]}}